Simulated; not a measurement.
{"formula": "NbN", "space_group": "P-6m2", "property": "dilute substitutional solute", "of": {"solute": "Ru"}, "method": {"name": "r²SCAN supercell, relaxed in a fixed cell and corrected for its strain", "program": "dft", "known_error": "In pure non-magnetic metals, plain r²SCAN missed 22 measured heats of solution by 0.13 eV on average and up to 0.5, 32 changes of volume by 0.6 Å³ and up to 3.8, with transition metals' the worst, and 18 bindings with a vacancy by 0.07 eV and up to 0.2, and all three heats at saturation were 0.3 to 0.7 eV too high; no compound was checked."}, "notes": ["One atom of Ru took the place of one of Nb or N in a supercell of 64 atoms that repeats every 9.7 Å, and the atoms were relaxed in the fixed cell. Each of two unlike sites was calculated.", "No site between the atoms was calculated. Each relaxation kept its starting symmetry, so a lower form with less would have been missed. Zero-point motion and the entropy of vibrations are left out.", "The remaining notes are on the crystal's structure and ground state.", "A real form can lie above another if it is made at high pressure or temperature. DFT can also misrank two forms, as r²SCAN puts rutile above anatase, and hcp Co above bcc."], "structure": {"cell": {"a": 2.953, "c": 2.877}, "sites": [["Nb", "1a", 0, 0, 0], ["N", "1d", "1/3", "2/3", 0.5]], "relaxed_in": "r²SCAN", "starting_structure": "a calculated one from the Materials Project"}, "values": {"replaces": "Nb", "heat_of_solution_from_its_element_eV": 2.19, "chemical_potential_of_the_replaced_atom_for_that_heat_from_its_element_eV": -1.63, "heat_of_solution_at_saturation_eV": 2.19, "change_of_volume_Å3_per_solute_atom": -0.9}, "ground_state": {"method": "r²SCAN", "program": "dft", "energy_above_hull_meV_per_atom": 6, "magnetic_order": "none"}, "notes_on_the_results": {"notes": ["Its heat of solution on Nb is 2.19 eV, counted from hcp Ru (space group P6_3/mmc). That is for the growth of the host that favours the solute most, with a chemical potential, counted from the element at 0 K, of −1.63 eV for Nb, in equilibrium with N₂ gas at 1000 K and 1 bar. It would be 7.82 eV on N, in the growth that favours each. So those differences aren't site preferences. In a growth in which the host is poorest in Nb, the Ru prefers the site of Nb to that of N by 6.77 eV. In a growth in which the host is poorest in N, the Ru prefers the site of Nb to that of N by 4.49 eV. None of the compounds of Ru that were calculated would form first in that growth, so the heat at saturation is the same. The higher that is, the less dissolves.", "Relaxing moves the nearest atoms: 6 N by 0.04 to 0.15 Å outwards. By the cell's stress and the host's bulk modulus, each atom of Ru would shrink the crystal by 0.9 Å³, or 8% of a mean atom's volume. The Ru has next to no moment.", "The remaining notes are on the crystal's structure and ground state.", "The crystal lies 6 meV per atom above another structure of this formula, one built by analogy with a form of TaN, in space group P-62m."]}, "run_times": {"this_property": ["Choice of a supercell: 4 s on 16 vCPUs (AMD EPYC).", "r²SCAN single point, 3 runs (2 atoms, 6,912 k-points): 8 to 14 s each on 4 vCPUs (AMD EPYC), summing to 32 s.", "r²SCAN single point, 4 runs (64 atoms): from 56 s (3×3×3 k-mesh, spin-polarised) to 2.8 min (6×6×6 k-mesh) on 16 vCPUs (AMD EPYC), summing to 7.2 min.", "r²SCAN relaxation in a fixed cell, 4 runs (64 atoms, 3×3×3 k-mesh): from 51 s (4 steps) to 65 s (8 steps) on 16 vCPUs (AMD EPYC), summing to 3.9 min.", "Together these used 3.0 vCPU-hours.", "Its runs, timed or not, include those on the perfect crystal, but not any shared ones behind its elements' energies and its competing phases."]}}